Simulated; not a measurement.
{"formula": "Ni2ZrSn", "space_group": "Fm-3m", "property": "sound speeds, the Debye temperature, and rough estimates of the thermal conductivity", "method": {"name": "Christoffel's equation for sound, starting from the crystal as relaxed in r²SCAN+D3", "program": "dft", "run_in": "r²SCAN+D3", "by_quantity": ["Debye temperature, longitudinal speed of sound, transverse speed of sound: r²SCAN+D3, from the elastic constants"], "in_general": "The elastic constants, from strained cells in the ground state's own method, give the speeds and the Debye temperature. Cahill's model gives the conductivity of a glass, and Slack's formula a rough one for the crystal, with no scattering calculated and the anharmonicity guessed from Poisson's ratio. In our test on 51 measured crystals, with r²SCAN's elastic constants, Slack's was typically off by a factor of 2.6, either way. The ground state's own program gives the stresses. Our own scripts fit the elastic constants to them, and apply the published formulas."}, "values": {"longitudinal_sound_speed_of_a_polycrystal_in_km/s": 5.22, "shear_sound_speed_of_a_polycrystal_in_km/s": 2.53, "Debye_mean_of_the_sound_speeds_in_km/s": 2.81, "highest_sound_speed_in_any_direction_in_km/s": 5.54, "lowest_sound_speed_in_any_direction_in_km/s": 1.96, "acoustic_impedance_of_a_polycrystal_in_MRayl": 46.9, "Debye_temperature_from_the_elastic_constants_in_K": 338, "least_lattice_thermal_conductivity_at_300_K_by_Cahill's_model_in_W/(m_K)": 0.84, "lattice_thermal_conductivity_at_300_K_by_Slack's_formula_in_W/(m_K)": null}, "structure": {"cell": {"a": 6.232}, "sites": [["Ni", "8c", 0.25, 0.25, 0.25], ["Zr", "4a", 0, 0, 0], ["Sn", "4b", 0.5, 0.5, 0.5]], "relaxed_in": "r²SCAN+D3", "starting_structure": "a measured one from the Crystallography Open Database"}, "notes_on_the_results": {"notes": ["Sound, from the elastic constants by the DFT code's r²SCAN+D3: in a polycrystal 5.22 km/s lengthwise and 2.53 in shear, from a bulk modulus of 168 GPa, a shear modulus of 57.5 GPa and a density of 8.98 g/cm³. Its acoustic impedance is 46.9 MRayl.", "The three waves' speeds in km/s are 4.88, 3.01 and 3.01 along a. Over all directions they range from 1.96 to 5.54.", "Debye temperature: 338 K, from a mean speed of 2.81 km/s, which is over the single crystal's directions and weights the slowest waves most.", "Cahill's model gives 0.84 W/(m K) at 300 K for the conductivity that its lattice would have as a glass, which is roughly the least that it could have.", "In r²SCAN+D3 it is a metal, whose electrons carry and scatter heat, so Slack's estimate is left out."]}, "run_times": {"this_calculation": ["r²SCAN+D3 relaxation in a fixed cell for the elastic constants, 2 runs (4 atoms, 17×17×17 k-mesh, 3 steps): 26 to 42 s each on 16 vCPUs (AMD EPYC)."]}}